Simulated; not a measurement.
{"formula": "MgCdS2", "space_group": "P-4m2", "property": "infrared spectrum", "method": {"name": "r²SCAN, from the harmonic vibrations at Γ and the Born charges", "program": "dft", "known_error": "In our tests of r²SCAN on 200 measured infrared and Raman lines of 41 crystals, half of the frequencies were within 1.6% and nine in ten within 7%, soft ones worst, but no intensity was compared with a measurement."}, "notes": ["By symmetry, the optical modes are 3A1, seen in Raman spectra alone; and 4B2 + 7E, seen in both Raman and infrared spectra.", "Only a few kinds of bond are examined in naming a mode's motion, so it may also stretch others.", "The lines are at their harmonic, transverse frequencies. Stability away from Γ wasn't calculated. Intensities are areas, averaged over directions and for a mole of the formula as it's written. A relative one has the largest as 100, and is null where symmetry forbids the line. Brackets give the direction of the field that is absorbed. Only the main shares of the kinetic energy are given.", "The remaining notes are on the crystal's structure and ground state.", "The gap in r²SCAN is typically 20 to 30% too narrow, by our tests."], "caution": "Some of these results are doubtful; see the notes after them.", "structure": {"cell": {"a": 4.084, "c": 11.513}, "sites": [["Mg", "2g", 0, 0.5, 0.1194], ["Cd", "2g", 0, 0.5, 0.6309], ["S", "1a", 0, 0, 0], ["S", "1d", 0, 0, 0.5], ["S", "2f", 0.5, 0.5, 0.2376]], "relaxed_in": "r²SCAN", "starting_structure": "a calculated one from the Alexandria database"}, "values": {"infrared_active_lines": 11, "strongest_line_cm-1": 241, "its_intensity_km_per_mol": 367, "total_intensity_km_per_mol": 1330, "highest_polar_longitudinal_frequency_cm-1": 404, "lines": [{"frequency_cm-1": 50, "symmetry": "E (⊥ c)", "relative_intensity": 0, "raman_active": true, "kinetic_energy": "Cd 85%"}, {"frequency_cm-1": 71, "symmetry": "E (⊥ c)", "relative_intensity": 1, "raman_active": true, "kinetic_energy": "S 41%, Mg 32%, Cd 27%"}, {"frequency_cm-1": 115, "symmetry": "E (⊥ c)", "relative_intensity": 0, "raman_active": true, "kinetic_energy": "S 51%, Mg 47%"}, {"frequency_cm-1": 116, "symmetry": "A1", "relative_intensity": null, "raman_active": true, "kinetic_energy": "Cd 80%, S 16%"}, {"frequency_cm-1": 137, "symmetry": "B2 (∥ c)", "relative_intensity": 2, "raman_active": true, "kinetic_energy": "S 45%, Cd 28%, Mg 26%"}, {"frequency_cm-1": 236, "symmetry": "A1", "relative_intensity": null, "raman_active": true, "kinetic_energy": "S 48%, Mg 33%, Cd 19%", "motion": "stretches Cd–S"}, {"frequency_cm-1": 241, "symmetry": "E (⊥ c)", "relative_intensity": 100, "raman_active": true, "kinetic_energy": "S 82%, Cd 17%", "motion": "stretches Cd–S"}, {"frequency_cm-1": 261, "symmetry": "E (⊥ c)", "relative_intensity": 0, "raman_active": true, "kinetic_energy": "S 87%", "motion": "stretches Cd–S"}, {"frequency_cm-1": 265, "symmetry": "B2 (∥ c)", "relative_intensity": 71, "raman_active": true, "kinetic_energy": "S 78%", "motion": "stretches Cd–S"}, {"frequency_cm-1": 288, "symmetry": "B2 (∥ c)", "relative_intensity": 2, "raman_active": true, "kinetic_energy": "S 99%", "motion": "stretches Cd–S"}, {"frequency_cm-1": 329, "symmetry": "E (⊥ c)", "relative_intensity": 51, "raman_active": true, "kinetic_energy": "Mg 52%, S 48%", "motion": "stretches Mg–S"}, {"frequency_cm-1": 339, "symmetry": "E (⊥ c)", "relative_intensity": 84, "raman_active": true, "kinetic_energy": "Mg 55%, S 45%", "motion": "stretches Mg–S"}, {"frequency_cm-1": 361, "symmetry": "B2 (∥ c)", "relative_intensity": 51, "raman_active": true, "kinetic_energy": "Mg 52%, S 46%", "motion": "stretches Mg–S"}, {"frequency_cm-1": 371, "symmetry": "A1", "relative_intensity": null, "raman_active": true, "kinetic_energy": "Mg 63%, S 36%", "motion": "stretches Mg–S"}]}, "ground_state": {"method": "r²SCAN", "program": "dft", "energy_above_hull_meV_per_atom": 19, "magnetic_order": "none"}, "notes_on_the_results": {"notes": ["The second strongest line, at 339 cm⁻¹, is 84% as strong as the strongest, so a small error could make them change places.", "The Born charges, as means over directions and each element's atoms, are 1.97 for Mg, 2.07 for Cd and −2.02 for S."]}, "run_times": {"this_property": ["r²SCAN DFPT Γ-point phonons, permittivity and Born charges with their ground state (8 atoms, 100 k-points, further k-points of its own for the field's response): 31 s on 16 vCPUs (AMD EPYC)."]}}